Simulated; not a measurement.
{"formula": "Mg3Zn6Ga5", "space_group": "Pmmn", "property": "electric field gradients and quadrupole couplings", "method": {"name": "r²SCAN", "program": "dft", "known_error": "In our tests on 74 crystals, 83 quadrupole couplings of various elements lay typically 10% from the measured ones, and within 25% four times in five, though small ones can be far off."}, "notes": ["The gradients are for atoms at rest. Vzz is the tensor's principal value of largest size. A coupling is the size of eQVzz/h, for the isotope's tabulated quadrupole moment Q (Stone, IAEA, INDC(NDS)-0833, 2021). A site's number counts its element's sites in the structure's order."], "caution": "Some of these results are doubtful; see the notes after them.", "values": {"sites": {"Mg1": {"Vzz_1e21_V_per_m2": -0.61, "asymmetry": 0.84, "isotope": "25Mg", "quadrupole_coupling_size_MHz": 2.92, "highest_NQR_line_MHz": 0.793}, "Mg2": {"Vzz_1e21_V_per_m2": 0.28, "asymmetry": 0.47, "isotope": "25Mg", "quadrupole_coupling_size_MHz": 1.35, "highest_NQR_line_MHz": 0.389}, "Zn1": {"Vzz_1e21_V_per_m2": -1.07, "asymmetry": 0.42, "isotope": "67Zn", "quadrupole_coupling_size_MHz": 3.15, "highest_NQR_line_MHz": 0.914}, "Zn2": {"Vzz_1e21_V_per_m2": 4.57, "asymmetry": 0.37, "isotope": "67Zn", "quadrupole_coupling_size_MHz": 13.5, "highest_NQR_line_MHz": 3.94}, "Zn3": {"Vzz_1e21_V_per_m2": 2.2, "asymmetry": 0.58, "isotope": "67Zn", "quadrupole_coupling_size_MHz": 6.49, "highest_NQR_line_MHz": 1.84}, "Zn4": {"Vzz_1e21_V_per_m2": 1.58, "asymmetry": 0.56, "isotope": "67Zn", "quadrupole_coupling_size_MHz": 4.67, "highest_NQR_line_MHz": 1.33}, "Ga1": {"Vzz_1e21_V_per_m2": 1.74, "asymmetry": 0.58, "Vzz_axis": "along a", "isotope": "69Ga", "quadrupole_coupling_size_MHz": 7.18, "highest_NQR_line_MHz": 3.79}, "Ga2": {"Vzz_1e21_V_per_m2": 2.82, "asymmetry": 0.05, "Vzz_axis": "at 77° to its shortest bond (to Zn)", "isotope": "69Ga", "quadrupole_coupling_size_MHz": 11.6, "highest_NQR_line_MHz": 5.82}, "Ga3": {"Vzz_1e21_V_per_m2": 2.77, "asymmetry": 0.62, "Vzz_axis": "towards a neighbouring Zn", "isotope": "69Ga", "quadrupole_coupling_size_MHz": 11.5, "highest_NQR_line_MHz": 6.09}}}, "structure": {"origin_choice": 2, "cell": {"a": 4.112, "b": 12.555, "c": 9.191}, "sites": [["Mg", "2a", 0.25, 0.25, 0.2182], ["Mg", "4e", 0.25, 0.5719, 0.2364], ["Zn", "2b", 0.25, 0.75, 0.0223], ["Zn", "2b", 0.25, 0.75, 0.5703], ["Zn", "4e", 0.25, 0.0871, 0.9966], ["Zn", "4e", 0.25, 0.552, 0.5629], ["Ga", "2a", 0.25, 0.25, 0.804], ["Ga", "4e", 0.25, 0.1481, 0.5564], ["Ga", "4e", 0.25, 0.5885, 0.8342]], "relaxed_in": "r²SCAN", "starting_structure": "a calculated one from the Alexandria database"}, "ground_state": {"method": "r²SCAN", "program": "dft", "energy_above_hull_meV_per_atom": 41, "magnetic_order": "none"}, "notes_on_the_results": {"notes": ["At Ga1, a coarser mesh of k-points changes the gradient by 10%.", "At Ga3, a coarser mesh of k-points changes the gradient by 7%.", "By Löwdin's projections, Ga1's p orbital along the axis of Vzz holds 1.09 electrons, and the two across it 1.03 each on average; Ga2's p orbital along the axis of Vzz holds 0.95 electrons, and the two across it 1.06 each on average; Ga3's p orbital along the axis of Vzz holds 1.16 electrons, and the two across it 1.19 each on average. These counts move charge from anions to cations, so they compare only between sites with like neighbours, and to about 0.03 electron. In our tests an imbalance of under 0.2 electron followed the gradient poorly.", "At Mg1, Mg2, Zn1, Zn2, Zn3 and Zn4, a coarser mesh of k-points may change the gradient by up to a quarter, or by 0.04 × 10²¹ V/m² where it is small.", "Where the asymmetry is near 1, Vzz's sign and axis say little."]}, "run_times": {"this_property": ["r²SCAN single point with electric field gradients, 2 runs (28 atoms): 23 s (120 k-points) and 56 s (216 k-points) on 16 vCPUs (Intel Xeon).", "r²SCAN single point (28 atoms, 192 k-points): 34 s on 16 vCPUs (AMD EPYC).", "Together these used 30 vCPU-minutes."]}}